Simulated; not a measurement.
{"formula": "Cu2MgSiS4", "space_group": "Pmn2_1", "property": "surface energy and band edges", "of": {"face": "(1 2 0)", "termination": "CuS, with Mg at 0.26 Å, S at 0.35 Å and S at 1.34 Å beneath it as cut"}, "method": {"name": "r²SCAN on a slab, with HSE06 for the band edges that are marked so", "program": "dft", "known_error": "In our tests on ten faces, ionisation energies were on average 0.4 eV off in HSE06 and 0.8 in r²SCAN, and up to 1.1 and 1.7 too low (MgO), and seven faces' affinities 0.3 and 0.4 eV off on average, and up to 0.9 and 1.2; the surface energy is untested."}, "notes": ["The cut isn't flat, but goes round some atoms.", "The cut breaks 7.9 Cu–S (2.31 to 2.32 Å) and 2.0 Mg–S (2.47 Å) bonds per nm², for the two new faces together.", "The slab is bare and stoichiometric. A learned potential (PET-OMat) chose its cut and starting positions, from which r²SCAN relaxed it, with its middle held. A reconstruction may have been missed.", "The remaining notes are on the crystal's structure and ground state.", "r²SCAN puts Cu's and Ag's filled d levels too high, so such a compound's gap is typically 0.6 to 1.1 eV too narrow, and can close."], "structure": {"cell": {"a": 7.543, "b": 6.405, "c": 6.17}, "sites": [["Cu", "4b", 0.2479, 0.1767, 0], ["Mg", "2a", 0, 0.3438, 0.4894], ["Si", "2a", 0, 0.6782, 0.9919], ["S", "2a", 0, 0.3589, 0.8887], ["S", "2a", 0, 0.6953, 0.3389], ["S", "4b", 0.2284, 0.8381, 0.8691]], "relaxed_in": "r²SCAN", "starting_structure": "a measured one from the Crystallography Open Database", "slab": {"atoms": 96, "thickness_A": 17.7, "surface_cell": {"a": 6.17, "b": 16.39, "gamma": 90.0}}}, "values": {"surface_energy_J_per_m2": 0.36, "ionisation_energy_eV": 5.05, "electron_affinity_eV": 2.84, "ionisation_energy_hse06_eV": 5.75, "electron_affinity_hse06_eV": 2.68, "gap_at_face_eV": 2.22, "tensile_surface_stress_averaged_over_directions_N_per_m": 0.0, "outer_atoms_move_out_from_slab_middle_A": {"Cu": -0.5, "S": 0.03}}, "ground_state": {"method": "r²SCAN", "program": "dft", "energy_above_hull_meV_per_atom": 2, "magnetic_order": "none"}, "run_times": {"this_property": ["The learned potential PET-OMat, first guess at the structure, which DFT may not use (16 atoms): 11 s on 4 vCPUs (AMD EPYC).", "The learned potential PET-OMat, screening and relaxations of candidate slabs, 3 runs (at most 128 atoms): from 83 s (1 face) to 5.2 min (15 faces) on 16 vCPUs, summing to 8.3 min.", "r²SCAN relaxation in a fixed cell, 6 runs (cell with vacuum): from 32 s (32 atoms, 9 k-points, 4 steps) to 5.2 min (96 atoms, 3 k-points, 5 steps) on 16 vCPUs, summing to 18 min.", "r²SCAN single point, 7 runs: from 15 s (16 atoms, 48 k-points) to 88 s (64 atoms, 2 k-points, cell with vacuum) on 4 vCPUs (AMD EPYC), summing to 4.9 min.", "r²SCAN single point, 5 runs (cell with vacuum): from 38 s (48 atoms, 12 k-points) to 6.6 min (96 atoms, 8 k-points) on 16 vCPUs, summing to 11 min.", "r²SCAN single point with band energies, 3 runs (cell with vacuum): from 87 s (48 atoms, 12 k-points, bands at 16 k-points) to 24 min (96 atoms, 8 k-points, bands at 14 k-points) on 16 vCPUs, summing to 31 min.", "r²SCAN single point with band energies (16 atoms, 36 k-points, bands at 1 k-point): 8 s on 4 vCPUs (AMD EPYC).", "HSE06 single point with band energies (16 atoms, 36 k-points, bands at 3 k-points): 67 s on 16 vCPUs (AMD EPYC).", "HSE06 single point, 2 runs (4 k-points, cell with vacuum): 2.3 min (32 atoms) and 13 min (48 atoms) on 16 vCPUs (AMD EPYC).", "HSE06 single point (64 atoms, 2 k-points, cell with vacuum): 7.4 min on 32 vCPUs (AMD EPYC).", "Together these used 27 vCPU-hours.", "These runs were for 3 cuts of its faces together."]}}